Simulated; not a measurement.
{"title": "A matched pair for the selective deposition of Mo: MoCl₅, with EtOH as the inhibitor, on Cu(111) and on SiO₂", "precursor": "MoCl₅ [molybdenum pentachloride]", "inhibitor": "EtOH [ethanol]", "co-reactant": "H₂ [hydrogen]", "series": ["Selective deposition: MoCl₅ [molybdenum pentachloride], after EtOH [ethanol], on two surfaces. The first is each member in turn, and the second is amorphous SiO₂ with 4.1 OH per nm²", "Selective deposition: each precursor, after EtOH [ethanol], on two surfaces. The first is bare Cu(111), and the second is amorphous SiO₂ with 4.1 OH per nm²", "Selective deposition: MoCl₅ [molybdenum pentachloride], after each inhibitor, on two surfaces. The first is bare Cu(111), and the second is amorphous SiO₂ with 4.1 OH per nm²"], "method": "Plane-wave PAW DFT, on periodic slabs. Learned potentials quenched any glass and proposed the poses and paths, and r²SCAN+rVV10 refined the lowest, so it gives the structures, bond lengths and charges. The other functionals' energies are single points on those structures, with hybrids only where the slab has a gap. A lower pose or path may exist, and only a few sorts of first reaction were searched. On a layer those were up to three sorts at what is left of the surface, and one attack on the inhibitor.", "known_errors": "Such calculations failed our test of whether they predict a measured selectivity. A kinetic rule, which we fixed beforehand, turned their energies into a call of growth on one surface, on the other, or with no selectivity. It was right for 22 of 50 published cases (44%), where always saying “no selectivity” is right for 25. Of the 25 selective cases it got 6 and had 3 backwards, and it called 9 of the other 25 selective. Where all the functionals agreed it was right for 19 of 38. On 24 further cases it got 11, as does that same guess. This tests the slabs, the energies and that rule together, and says nothing of any one energy's accuracy. The simpler comparisons of rates that are given here weren't tested themselves, and neither they nor the methods' agreement should be read as a forecast of whether or where a film grows. Each surface is one small, ideal patch, which is taken to stay as it is. A rate is that of the most reactive site that was found, however scarce, so a face with few such sites can seem as reactive as one with many. Steps, grain boundaries, dirt, later reactions, the precursor's decomposition in the gas and the growth of nuclei are left out, so a ratio of first steps' rates isn't a film's selectivity. This method's transition states missed our check against measurements: r²SCAN+rVV10 put 18 of 19, mostly of small molecules on silicon and metals, lower against the gas than experiments do, and was off by 0.38 eV on average (76% of their mean size, or 3.7 decades in a rate at 250 °C), and rev-vdW-DF2 by 0.30 eV (59%). A second check judged r²SCAN+rVV10's mean errors by pass marks that we fixed beforehand. Its measurements are mostly of small molecules, and its desorptions mostly of weakly bound ones, near 200 K. The 55 free-energy barriers to desorption from metals were 22% off, mostly too high, which passes, but is no better than guessing one value for all (rev-vdW-DF2 was 30% off, mostly too low, and misses). Without Au and Ag r²SCAN+rVV10's error is 32%, which would miss. The 31 on bare oxides and graphite were 18% off, which passes (rev-vdW-DF2 was 29% off, and misses). The 20 prefactors of desorption were 1.5 decades off, mostly too high, which only just passes, but is no better than guessing one value for all. The 16 free-energy barriers to a first reaction on metals were 26% off, mostly too low, which misses (rev-vdW-DF2 was 26% off, mostly too low, and misses). The 14 free-energy barriers to a layer's decomposition on metals were 51% off, mostly too high, which misses, and is no better than guessing one value for all (rev-vdW-DF2 was 50% off, and misses). The worst was four times too high, in a perfect layer that left its fragments no free site, and 3 more layers gave no value. The 10 chances that a precursor reacts at a collision were 4.2 decades off, too high in 8, which misses, and is no better than guessing one value for all (rev-vdW-DF2 was 4.0 decades off, too high in 8, and misses). About half of those references are our estimates from the dose that saturates a face, whereas the calculation is for its best site. The 12 chances that H₂ or CH₄ reacts at a collision with a metal were 1.6 decades off, too high in 12, which passes (rev-vdW-DF2 was 1.0 decades off, too high in 10, and passes). The 43 full layers' densities were 27% off, which misses. On metals the outcome was right for 42 of 43 molecules that react on heating, and 18 of 27 that leave whole, which misses. Another 5 of its slowest cases hadn't ended. No rate was checked for a precursor of Mo, Ru or Hf, on a native oxide, or for any precursor on a layer. The SiO₂ slab isn't in its lowest form. The values here count from the slab as it was prepared, unless they say otherwise.", "definitions": "Energies are electronic ones, in eV, with no zero-point term. A binding energy, a top and a reaction energy count from the surface and the molecule apart, and are negative where they lie lower. A reaction's top is its highest saddle, or what stands in for one, and its products may lie higher still. Its barrier is that top above the whole molecule's bound state, as it's given. No barrier was searched between that state and the gas or a path's start, so the desorption barrier is taken as the binding's size. A reaction's values are those of the site where its path was followed, and its product may lie lower at another. A table of the fastest reaction's rates takes each method's own fastest at each temperature. But on a layer each reaction's way in from the gas was followed too, and gives the top where it's the harder step. A layer's loss counts from the intact layer, with any co-reactant apart. It's that of one of the better-held molecules, so a weaker one may go sooner, and the last ones later. A method that has no value for it is given r²SCAN+rVV10's in the fates. Those and the uptakes are a freshly dosed layer's, before any co-reactant. A star marks what is bound to the surface, and ·H a molecule or ligand that has taken up a hydrogen.", "rates": {"about": "Rates are by transition-state theory, from each named method's energies on r²SCAN+rVV10's structures, with a value for each temperature. The spread is the range of the methods' logarithms. rev-vdW-DF2 and optB88-vdW are close kin, so their agreement shows little. Gases are ideal, with their translation, rigid rotation, symmetry number and spin. Calculated vibrations are r²SCAN+rVV10's harmonic ones, of the whole molecule and of the surface's light atoms that it engages. A small imaginary one counts as real, and any under 50 cm⁻¹ is raised to that. Vibrations from the clean face are r²SCAN+rVV10's harmonic ones for the same sort of state without the inhibitor, so they leave out any entropy that crowding takes. Estimated vibrations come from a rule of ours, which turns a gas's rigid motions into soft vibrations and is fitted to calculated ones, so their prefactors are only typical ones. On 919 calculated states, most of them outside that fit, it misses the free energy's thermal part by 12% on average (about 13-fold in a rate at 280 °C), and by far more with bulky ligands, so it's shifted to match a like calculated state where there is one. Every site is taken to cover 0.2 nm², to match the calculated one, to ignore its neighbours and to trap each molecule that strikes it while it's empty. Desorption follows from that by detailed balance. “At once” marks a constant over kT/h, about 10¹³ s⁻¹, where this theory fails and no spread is given. A reaction's rate is how fast an unreacted site is converted for good, if that were its only reaction. A product can fall back until its by-product leaves, or until a further step uses it up, which is assumed to take a second. Only the time that a site spends unreacted is counted, so a rate can exceed that step's. A layer's group that leaves as a molecule counts as lost only once it's in the gas. An H atom that splits off an arriving molecule on a metal is assumed not to return. The rate includes the wait for a molecule, so it can't exceed the collisions, and methods that all reach that limit may still differ on the barrier. Tunnelling, other conformers and a weakly bound molecule's free gliding are left out, so the spread isn't the whole error. These are single steps on an ideal face, and not rates of growth.", "celsius": [250, 400, 550], "pressures_Pa": {"precursor": 10, "inhibitor": 100, "co-reactant": 100}}, "surfaces": {"Cu(111)": {"is": "bare Cu(111)", "work_function_eV": {"r²SCAN+rVV10": 4.93}}, "SiO₂": {"is": "amorphous SiO₂ with 4.1 OH per nm²", "note": "This is one patch of 1.5 nm² of one glass, whose sites differ from each other and from other patches'. It has strained small rings, and hollows about 5 Å deep.", "slab's_band_edges_from_the_vacuum_eV": {"r²SCAN+rVV10": {"highest_filled": -8.15, "lowest_empty": -1.93}, "HSE06-D3(BJ)": {"highest_filled": -9.09, "lowest_empty": -1.75}}}}, "precursor_on_the_clean_surfaces": {"Cu(111)": {"cell": "0.88 nm², 64 atoms before the gas, 4×4 k-points and 510 eV", "whole_molecule": {"held_by": "3 bonds between its Mo and the face's Cu and 6 bonds between its Cl and the face's Cu", "shortest_distances_Å": {"its Mo to the face's Cu": 2.61, "its Cl to the face's Cu": 2.32}, "its_most_stretched_bond": "Mo–Cl, by 14%", "bader_charge_of_the_bound_molecule_e": -1.17, "binding_energy_eV": {"r²SCAN+rVV10": -3.84, "rev-vdW-DF2": -2.63, "optB88-vdW": -2.68, "spread": "1.21 eV (32%)"}, "vibrations": "calculated", "desorption": {"log10_prefactor_per_second_at_400_C": 17.2, "log10_rate_constant_per_second": {"r²SCAN+rVV10": [-18.5, -10.5, -5.5], "rev-vdW-DF2": [-6.9, -1.5, 1.9], "optB88-vdW": [-7.4, -1.9, 1.6], "spread": [11.6, 9.0, 7.4]}}}, "fastest_reaction_by_r²SCAN+rVV10_at_400_C": {"equation": "MoCl₅ → MoCl₄* + Cl*", "doubts": ["Some of these results are doubtful; see the notes after them."], "sort": "scission of its Mo–Cl bond", "lengths_at_its_top_Å": {"Mo–Cl, parting": 3.39}, "bader_charge_of_the_gas's_atoms_at_its_end_e": -1.53, "reaction_energy_eV": {"r²SCAN+rVV10": -4.16, "rev-vdW-DF2": -2.82, "optB88-vdW": -2.86, "spread": "1.34 eV (32%)"}, "vibrations": "calculated", "log10_prefactor_per_second_at_400_C": 12.7, "notes_on_the_results": {"doubts": ["By r²SCAN+rVV10 at 400 °C its product mostly falls back, so its rate rests on the assumed further step, and would be higher if that is quicker, as when its parts move apart on the metal or one of them desorbs."]}}}, "SiO₂": {"cell": "1.45 nm², 101 atoms before the gas, 1×1 k-points and 540 eV", "whole_molecule": {"held_by": "1 bond between its Mo and the face's O and 1 hydrogen bond between its Cl and the face's H", "shortest_distances_Å": {"its Mo to the face's O": 2.28, "its Cl to the face's H": 2.11}, "bader_charge_of_the_bound_molecule_e": -0.04, "binding_energy_eV": {"r²SCAN+rVV10": -1.08, "rev-vdW-DF2": -0.9, "optB88-vdW": -1.18, "HSE06-D3(BJ)": -1.15, "spread": "0.28 eV (26%)"}, "vibrations": "calculated", "desorption": {"log10_prefactor_per_second_at_400_C": 17.6, "log10_rate_constant_per_second": {"r²SCAN+rVV10": [8.3, 10.4, 11.7], "rev-vdW-DF2": [10.0, 11.7, 12.8], "optB88-vdW": [7.4, 9.7, 11.1], "HSE06-D3(BJ)": [7.6, 9.9, 11.3], "spread": [2.6, 2.0, 1.7]}}}, "fastest_reaction_by_r²SCAN+rVV10_at_400_C": {"equation": "O–H* + MoCl₅ → O–MoCl₄* + HCl", "doubts": ["Some of these results are doubtful; see the notes after them."], "sort": "exchange of its Cl with the face's O–H", "lengths_at_its_top_Å": {"O–H, parting": 1.83, "H–Cl, forming": 1.31, "Mo–O, forming": 1.96}, "reaction_energy_with_the_by_product_in_the_gas_eV": {"r²SCAN+rVV10": -0.2, "rev-vdW-DF2": -0.15, "optB88-vdW": -0.4, "HSE06-D3(BJ)": -0.35, "spread": "0.25 eV (125%)"}, "the_same_with_the_product_settled_to_a_lower_form_which_the_rates_do_not_use_eV": {"r²SCAN+rVV10": -0.67, "rev-vdW-DF2": -0.5, "optB88-vdW": -0.65, "HSE06-D3(BJ)": -0.72, "spread": "0.22 eV (33%)"}, "desorption_barrier_of_the_by_product_eV": {"r²SCAN+rVV10": 0.34, "rev-vdW-DF2": 0.31, "optB88-vdW": 0.4, "HSE06-D3(BJ)": 0.37, "spread": "0.09 eV (26%)"}, "vibrations": "calculated", "log10_prefactor_per_second_at_400_C": 13.3, "notes_on_the_results": {"doubts": ["Another proposed path, which might be lower, came to nothing in DFT."]}}, "other_reactions": [{"equation": "MoCl₅ → MoCl₄* + Cl*", "no_result": "DFT followed it, but its top, its product or its rate was unsound, so its values are left out. As calculated it wasn't clearly faster than those that are given, though it might be."}]}}, "inhibitor_on_the_clean_surfaces": {"Cu(111)": {"cell": "0.88 nm², 64 atoms before the gas, 4×4 k-points and 540 eV", "whole_molecule": {"held_by": "1 bond between its O and the face's Cu", "shortest_distances_Å": {"its O to the face's Cu": 2.19}, "bader_charge_of_the_bound_molecule_e": 0.0, "binding_energy_eV": {"r²SCAN+rVV10": -0.65, "rev-vdW-DF2": -0.46, "optB88-vdW": -0.53, "spread": "0.19 eV (29%)"}, "vibrations": "calculated", "desorption": {"log10_prefactor_per_second_at_400_C": 15.6, "log10_rate_constant_per_second": {"r²SCAN+rVV10": [10.6, 11.7, 12.4], "rev-vdW-DF2": [12.3, 13.1, "at once"], "optB88-vdW": [11.7, 12.6, 13.1], "spread": [1.7, 1.4, null]}}}, "fastest_reaction_by_r²SCAN+rVV10_at_400_C": {"equation": "EtOH → OEt* + H*, by O–H scission", "doubts": ["Some of these results are doubtful; see the notes after them."], "sort": "scission of its O–H bond", "lengths_at_its_top_Å": {"O–H, parting": 1.39}, "bader_charge_of_the_gas's_atoms_at_its_end_e": -0.89, "vibrations": "calculated", "log10_prefactor_per_second_at_400_C": 13.0, "notes_on_the_results": {"doubts": ["By r²SCAN+rVV10 at 400 °C its H could return within a second, so its rate holds only if that H is carried off.", "Its reaction energy is that of a lower form of the product, to which no way was calculated."]}}, "other_reactions": [{"equation": "EtOH → C₂H₅O* + H*, by C–H scission", "doubts": ["Some of these results are doubtful; see the notes after them."], "notes_on_the_results": {"doubts": ["Its reaction energy is that of a lower form of the product, to which no way was calculated."]}}]}, "SiO₂": {"cell": "1.45 nm², 101 atoms before the gas, 1×1 k-points and 540 eV", "whole_molecule": {"held_by": "1 hydrogen bond between its O and the face's H and 1 hydrogen bond between its H and the face's O", "shortest_distances_Å": {"its O to the face's H": 1.59, "its H to the face's O": 1.91}, "bader_charge_of_the_bound_molecule_e": 0.04, "binding_energy_eV": {"r²SCAN+rVV10": -1.0, "rev-vdW-DF2": -0.98, "optB88-vdW": -1.11, "HSE06-D3(BJ)": -1.01, "ωB97M-V": -0.96, "spread": "0.15 eV (15%)"}, "vibrations": "calculated", "desorption": {"log10_prefactor_per_second_at_400_C": 16.8, "log10_rate_constant_per_second": {"r²SCAN+rVV10": [8.3, 10.2, 11.4], "rev-vdW-DF2": [8.5, 10.4, 11.5], "optB88-vdW": [7.3, 9.4, 10.7], "HSE06-D3(BJ)": [8.2, 10.1, 11.3], "ωB97M-V": [8.7, 10.5, 11.6], "spread": [1.4, 1.1, 0.9]}}}, "fastest_reaction_by_r²SCAN+rVV10_at_400_C": {"equation": "OH* + EtOH → OEt* + H₂O", "doubts": ["Some of these results are doubtful; see the notes after them."], "sort": "condensation of its O–H with the face's O–H group", "lengths_at_its_top_Å": {"O–H, parting": 1.16, "Si–O, forming": 1.79, "H–O, forming": 1.18}, "reaction_energy_with_the_by_product_in_the_gas_eV": {"r²SCAN+rVV10": -0.16, "rev-vdW-DF2": -0.16, "optB88-vdW": -0.21, "HSE06-D3(BJ)": -0.16, "ωB97M-V": -0.19, "spread": "0.05 eV (31%)"}, "desorption_barrier_of_the_by_product_eV": "The products lie under 0.1 eV higher apart than where the path ended, which may be a strained state.", "vibrations": "calculated", "log10_prefactor_per_second_at_400_C": 11.5, "notes_on_the_results": {"doubts": ["A stretch of its way has no located saddle, and a higher one may lie there.", "One of its bonds parts where no saddle was located, so its saddle is that of another stage."]}}, "other_reactions": [{"equation": "EtOH → OEt* + H*, by O–H scission, opening one of the face's Si–O bonds", "notes_on_the_results": {"doubts": ["At 400 °C its product mostly falls back.", "A path with a saddle 0.37 eV lower was passed over, for its poorer product or its other stages."]}}]}}, "inhibitor_layers": {"Cu(111)": {"form": "a layer of C₂H₅O from EtOH, held by O–Cu bonds (EtOH → C₂H₅O* + ½ H₂)", "molecules_in_the_cell": 7, "molecules_per_nm2": 4.7, "height_Å": 4.3, "bonds_to_the_face": {"O–Cu": {"for_each_molecule": 3.0, "mean_Å": 2.03}}, "share_of_the_face_hidden_from_above": 0.85, "widest_opening_from_above_Å": 1.5, "widest_opening_with_one_missing_Å": 2.9, "energy_of_adding_the_first_eV": {"r²SCAN+rVV10": -0.61, "rev-vdW-DF2": -0.32, "optB88-vdW": -0.41, "spread": "0.29 eV (48%)"}, "loss_by_heat": {"equation": "C₂H₅O* → C₂H₄O + H*", "reaction_energy_with_the_by_product_in_the_gas_eV": {"r²SCAN+rVV10": 1.18, "rev-vdW-DF2": 0.93, "optB88-vdW": 1.08, "spread": "0.25 eV (21%)"}, "vibrations": "calculated", "log10_rate_per_molecule_per_second": {"r²SCAN+rVV10": [4.9, 6.9, 8.2], "rev-vdW-DF2": [5.6, 7.5, 8.6], "optB88-vdW": [5.3, 7.2, 8.4], "spread": [0.7, 0.6, 0.4]}}, "loss_by_H₂": {"equation": "C₂H₅O* + H₂ → EtOH + H*", "reaction_energy_with_the_by_product_in_the_gas_eV": {"r²SCAN+rVV10": 0.17, "rev-vdW-DF2": 0.05, "optB88-vdW": 0.25, "spread": "0.20 eV (118%)"}, "vibrations": "calculated", "log10_rate_per_molecule_per_second": {"r²SCAN+rVV10": [-0.4, 0.5, 1.1], "rev-vdW-DF2": [-0.8, 0.2, 0.9], "optB88-vdW": [-1.3, -0.2, 0.5], "spread": [0.9, 0.7, 0.6]}}}, "SiO₂": {"form": "a layer of C₂H₅O from EtOH, held by O–Si bonds, in place of some of the face's OH (EtOH + OH* → C₂H₅O* + H₂O)", "molecules_in_the_cell": 5, "molecules_per_nm2": 3.4, "height_Å": 2.1, "bonds_to_the_face": {"O–Si": {"for_each_molecule": 1.0, "mean_Å": 1.61}}, "hydrogen_bonds": {"the face's O–H to its O": {"for_each_molecule": 0.2, "mean_Å": 2.04}}, "share_of_the_face_hidden_from_above": 0.62, "widest_opening_from_above_Å": 4.2, "widest_opening_with_one_missing_Å": 4.8, "face's_protons_left_in_the_cell": {"O–H": 1}, "energy_of_adding_the_first_eV": {"r²SCAN+rVV10": -0.2, "rev-vdW-DF2": -0.21, "optB88-vdW": -0.29, "HSE06-D3(BJ)": -0.23, "ωB97M-V": -0.24, "spread": "0.09 eV (45%)"}, "loss_by_heat": {"equation": "C₂H₅O* + H* → EtOH", "doubts": ["Some of these results are doubtful; see the notes after them."], "reaction_energy_with_the_by_product_in_the_gas_eV": {"r²SCAN+rVV10": 2.22, "rev-vdW-DF2": 2.04, "optB88-vdW": 2.22, "HSE06-D3(BJ)": 2.13, "ωB97M-V": 2.23, "spread": "0.19 eV (9%)"}, "vibrations": "calculated", "log10_rate_per_molecule_per_second": {"r²SCAN+rVV10": [-3.4, 0.7, 3.0], "rev-vdW-DF2": [-1.8, 1.7, 3.7], "optB88-vdW": [-3.4, 0.9, 3.3], "HSE06-D3(BJ)": [-2.7, 0.9, 3.1], "ωB97M-V": [-3.6, 0.3, 2.6], "spread": [1.8, 1.4, 1.1]}, "notes_on_the_results": {"doubts": ["Another proposed path, which might be lower, came to nothing in DFT.", "The step C₂H₅O* + H* → EtOH uses up a cell's 1 remaining acidic H, so by itself it can take at most 1 of its 5 molecules, and only thins the layer."]}}, "loss_by_H₂": {"equation": "C₂H₅O* + H₂ → EtOH + H*", "doubts": ["Some of these results are doubtful; see the notes after them."], "reaction_energy_with_the_by_product_in_the_gas_eV": {"r²SCAN+rVV10": 1.33, "rev-vdW-DF2": 1.22, "optB88-vdW": 1.37, "HSE06-D3(BJ)": 1.21, "ωB97M-V": 1.31, "spread": "0.16 eV (12%)"}, "vibrations": "calculated", "log10_rate_per_molecule_per_second": {"r²SCAN+rVV10": [-17.4, -12.7, -9.7], "rev-vdW-DF2": [-16.9, -12.3, -9.4], "optB88-vdW": [-17.4, -12.7, -9.7], "HSE06-D3(BJ)": [-17.2, -12.5, -9.5], "ωB97M-V": [-18.4, -13.4, -10.3], "spread": [1.5, 1.1, 0.9]}, "notes_on_the_results": {"doubts": ["One of its bonds parts where no saddle was located, so its saddle is that of another stage."]}}, "notes_on_the_results": {"doubts": ["By r²SCAN+rVV10 this form wouldn't be taken up in 100 s at 100 Pa and then stay for a second, between 100 and 300 °C, so the layer may not form."]}}}, "precursor_on_a_full_layer": {"Cu(111)": {"note": "These take the layer as given, though r²SCAN+rVV10 doesn't show it to stay at 250 or 400 or 550 °C.", "cell": "1.48 nm², with 164 atoms in the slab and its layer, 2×2 k-points and a cutoff of 540 eV", "doubts": ["Some of these results are doubtful; see the notes after them."], "whole_molecule": {"held_by": "bonding of its Mo to the face's Cu and bonding of its Cl to the face's Cu", "shortest_distances_Å": {"its Cl to the face's Cu": 2.36, "its Mo to the face's Cu": 2.63}, "height_of_its_Mo_above_the_undisturbed_layer's_highest_heavy_atom_Å": -1.0, "bader_charge_of_the_bound_molecule_e": -1.38, "binding_energy_eV": {"r²SCAN+rVV10": -3.3, "rev-vdW-DF2": -2.1, "optB88-vdW": -2.29, "spread": "1.20 eV (36%)"}, "vibrations": "estimated", "desorption": {"log10_prefactor_per_second_at_400_C": 17.7, "log10_rate_constant_per_second": {"r²SCAN+rVV10": [-13.3, -6.4, -2.0], "rev-vdW-DF2": [-1.8, 2.6, 5.3], "optB88-vdW": [-3.6, 1.1, 4.1], "spread": [11.5, 9.0, 7.3]}}}, "fastest_reaction_by_r²SCAN+rVV10_at_400_C": {"equation": "[C₂H₅O]* + MoCl₅ → Cl* + [C₂H₅O]MoCl₄, where the inhibitor's group is in square brackets", "doubts": ["Some of these results are doubtful; see the notes after them."], "sort": "an attack at the O that anchors the inhibitor, with a ligand going to the face's Cu", "reaction_energy_with_the_by_product_in_the_gas_eV": {"r²SCAN+rVV10": -1.47, "rev-vdW-DF2": -1.47, "optB88-vdW": -1.4, "spread": "0.07 eV (5%)"}, "vibrations": "estimated", "notes_on_the_results": {"doubts": ["Its energy rises all the way to its products, with no transition state.", "The surface without what leaves was built afresh from the undisturbed layer, which gave a lower form than the search's own. No path to that form was searched."]}}, "other_reactions": [{"equation": "MoCl₅ → MoCl₄* + Cl*", "doubts": ["Some of these results are doubtful; see the notes after them."], "r²SCAN+rVV10": {"reaction_energy_eV": -2.84}, "notes_on_the_results": {"doubts": ["At 400 °C its product mostly falls back.", "Its saddle wasn't followed down to the reactants and the products.", "The search moved inhibitors by up to 2.7 Å across the face, and the energies include that. No barrier to those moves was calculated, so the layer may block more than this shows."]}}], "notes_on_the_results": {"doubts": ["The search moved inhibitors by up to 2.7 Å across the face, and the energies include that. No barrier to those moves was calculated, so the layer may block more than this shows."]}}, "SiO₂": {"note": "These take the layer as given, though r²SCAN+rVV10 doesn't show it to stay at 250 or 400 or 550 °C.", "cell": "1.45 nm², with 131 atoms in the slab and its layer, 1×1 k-points and a cutoff of 540 eV", "not_searched": ["The clean face's reaction MoCl₅ → MoCl₄* + Cl* wasn't searched here."], "whole_molecule": {"held_by": "no bond or hydrogen bond, going by distances", "shortest_distances_Å": {"its Cl to an inhibitor's H": 2.81}, "height_of_its_Mo_above_the_undisturbed_layer's_highest_heavy_atom_Å": 0.0, "bader_charge_of_the_bound_molecule_e": 0.0, "binding_energy_eV": {"r²SCAN+rVV10": -0.63, "rev-vdW-DF2": -0.55, "optB88-vdW": -0.85, "HSE06-D3(BJ)": -0.81, "spread": "0.30 eV (48%)"}, "vibrations": "estimated", "desorption": {"log10_prefactor_per_second_at_400_C": 16.5, "log10_rate_constant_per_second": {"r²SCAN+rVV10": [11.9, 13.0, "at once"], "rev-vdW-DF2": [12.6, "at once", "at once"], "optB88-vdW": [9.7, 11.2, 12.2], "HSE06-D3(BJ)": [10.1, 11.6, 12.4], "spread": [2.9, null, null]}}}, "fastest_reaction_by_r²SCAN+rVV10_at_400_C": {"equation": "[C₂H₅O]* + MoCl₅ → Cl* + [C₂H₅O]MoCl₄, where the inhibitor's group is in square brackets", "sort": "an attack at the O that anchors the inhibitor, with a ligand going to the face's Si", "lengths_at_its_top_Å": {"Mo–Cl, parting": 2.57, "O–Si, parting": 2.4, "Mo–O, forming": 1.91, "Cl–Si, forming": 2.2}, "reaction_energy_with_the_by_product_in_the_gas_eV": {"r²SCAN+rVV10": -0.01, "rev-vdW-DF2": 0.01, "optB88-vdW": 0.09, "HSE06-D3(BJ)": -0.03, "spread": "0.12 eV"}, "desorption_barrier_of_the_by_product_eV": {"r²SCAN+rVV10": 0.77, "rev-vdW-DF2": 0.71, "optB88-vdW": 1.03, "HSE06-D3(BJ)": 0.89, "spread": "0.32 eV (42%)"}, "vibrations": "calculated and estimated", "log10_prefactor_per_second_at_400_C": 11.1}, "other_reactions": [{"equation": "O–H* + MoCl₅ → O–MoCl₄* + HCl", "doubts": ["Some of these results are doubtful; see the notes after them."], "r²SCAN+rVV10": {"reaction_energy_with_the_by_product_in_the_gas_eV": 0.05}, "notes_on_the_results": {"doubts": ["Other bonds changed too, or an inhibitor was pushed up, and the energies include that."]}}]}}, "precursor_on_a_layer_with_one_molecule_missing": {"Cu(111)": {"note": "These take the layer as given, though r²SCAN+rVV10 doesn't show it to stay at 250 or 400 or 550 °C.", "cell": "1.48 nm², with 156 atoms in the slab and its layer, 2×2 k-points and a cutoff of 540 eV", "doubts": ["Some of these results are doubtful; see the notes after them."], "whole_molecule": {"held_by": "bonding of its Mo to the face's Cu and bonding of its Cl to the face's Cu", "shortest_distances_Å": {"its Cl to the face's Cu": 2.35, "its Mo to the face's Cu": 2.61}, "height_of_its_Mo_above_the_undisturbed_layer's_highest_heavy_atom_Å": -0.9, "bader_charge_of_the_bound_molecule_e": -1.38, "binding_energy_eV": {"r²SCAN+rVV10": -3.89, "rev-vdW-DF2": -2.66, "optB88-vdW": -2.83, "spread": "1.23 eV (32%)"}, "vibrations": "estimated", "desorption": {"log10_prefactor_per_second_at_400_C": 17.7, "log10_rate_constant_per_second": {"r²SCAN+rVV10": [-19.1, -10.9, -5.7], "rev-vdW-DF2": [-7.2, -1.7, 1.9], "optB88-vdW": [-8.8, -2.9, 0.9], "spread": [11.9, 9.2, 7.6]}}}, "reactions": "No further reaction was searched, since in the learned potential the precursor reacts freely with the face itself. The products of scission of its Mo–Cl bond didn't keep their bonds as DFT relaxed them.", "notes_on_the_results": {"doubts": ["The search moved inhibitors by up to 2.4 Å across the face, and the energies include that. No barrier to those moves was calculated, so the layer may block more than this shows."]}}, "SiO₂": {"note": "These take the layer as given, though r²SCAN+rVV10 doesn't show it to stay at 250 or 400 or 550 °C.", "cell": "1.45 nm², with 125 atoms in the slab and its layer, 1×1 k-points and a cutoff of 540 eV", "not_searched": ["The clean face's reaction MoCl₅ → MoCl₄* + Cl* wasn't searched here."], "whole_molecule": {"held_by": "bonding of its Mo to the face's O", "shortest_distances_Å": {"its Mo to the face's O": 2.25}, "height_of_its_Mo_above_the_undisturbed_layer's_highest_heavy_atom_Å": 1.5, "bader_charge_of_the_bound_molecule_e": -0.09, "binding_energy_eV": {"r²SCAN+rVV10": -1.08, "rev-vdW-DF2": -0.94, "optB88-vdW": -1.16, "HSE06-D3(BJ)": -1.12, "spread": "0.22 eV (20%)"}, "vibrations": "estimated", "desorption": {"log10_prefactor_per_second_at_400_C": 17.6, "log10_rate_constant_per_second": {"r²SCAN+rVV10": [7.7, 9.9, 11.3], "rev-vdW-DF2": [9.0, 11.0, 12.2], "optB88-vdW": [6.9, 9.3, 10.8], "HSE06-D3(BJ)": [7.4, 9.7, 11.1], "spread": [2.1, 1.7, 1.4]}}}, "other_reactions": [{"equation": "[C₂H₅O]* + MoCl₅ → Cl* + [C₂H₅O]MoCl₄, where the inhibitor's group is in square brackets", "r²SCAN+rVV10": {"reaction_energy_with_the_by_product_in_the_gas_eV": -0.03}}]}}, "comparison": {"about": "These are calculated steps on ideal slabs, and no forecast of whether or where a film grows, even where the methods agree. A rule that we built on such steps called 22 of 50 published cases of selective deposition rightly (44%), where always saying “no selectivity” gets 25. What follows comes from the same states as the rates above. The precursor's uptake is how often an empty site gains it for at least a second. Where the bound molecule stays that long, every collision is assumed to count, less any that a calculated saddle before that state turns back. Otherwise it's the collisions times the chance of its likeliest reaction that leaves its central atom there. It has a range where a product can fall back or carry that atom off, or where the whole molecule, if it ignored its neighbours, would fill most sites but leaves within a second, as the further step that uses that state up takes a second or no time. Where r²SCAN+rVV10 has a by-product leave within that second, its calculated exit is the further step, and gives no range. By our own criterion the inhibitor stays where a lone molecule takes the layer's form within 100 s at 100 Pa, and then can't return to the gas within a second. A form that loses an H to a metal, or an acidic one to a bare metallic nitride's N or a metal's adsorbed O (whose hop to the metal is assumed), stays instead unless it's over 0.2 eV uphill in free energy, with that H adsorbed or gone as H₂ at 0.1 Pa, and always where we lack the H's energy. The layer is then taken to be complete, unless heat removes one of its molecules, or takes one over the top of a scission on a metal (other than a β hydrogen's), within a second, which may only thin it, and the precursor then has no rate. Nor has it where a form that wouldn't last crosses such a top, or loses one of two fragments other than H, sooner than it returns to the gas. Otherwise, where no form stays the surface is taken to be clean, though a few molecules may still break there, and where only another form does, whose layer wasn't calculated, the precursor has no rate. A layer is full by our own cut-off on what a further molecule gains, and a missing molecule's site is as it was before the inhibitor came. Further bonds, cross-links and reactions of a molecule's leftover ligands are left out, and only a few sorts of loss were searched. A form that has given off a by-product is assumed not to return, though on a hydroxylated oxide it might, by taking a neighbouring OH's proton.", "the_inhibitor's_fate": {"Cu(111)": {"r²SCAN+rVV10": ["thins or decomposes", "thins or decomposes", "doesn't stay"], "rev-vdW-DF2": ["doesn't stay", "doesn't stay", "doesn't stay"], "optB88-vdW": ["reacts too slowly to stay", "doesn't stay", "doesn't stay"]}, "SiO₂": {"r²SCAN+rVV10": ["reacts too slowly to stay", "is thinned by heat", "is thinned by heat"], "rev-vdW-DF2": ["reacts too slowly to stay", "reacts too slowly to stay", "is thinned by heat"], "optB88-vdW": ["reacts too slowly to stay", "is thinned by heat", "is thinned by heat"], "HSE06-D3(BJ)": ["reacts too slowly to stay", "reacts too slowly to stay", "reacts too slowly to stay"], "ωB97M-V": ["reacts too slowly to stay", "reacts too slowly to stay", "reacts too slowly to stay"]}}, "log10_of_the_precursor's_uptake_on_Cu(111)_over_that_on_SiO₂": {"without the inhibitor": {"r²SCAN+rVV10": [1.0, 1.8, 2.2], "rev-vdW-DF2": [2.0, 2.5, 1.9], "optB88-vdW": [0.0, 0.4, 0.3], "spread": [2.0, 2.1, 1.9]}}, "at_400_C": {"the inhibitor": "By r²SCAN+rVV10, on Cu(111) the inhibitor thins or decomposes, and on SiO₂ it is thinned by heat. On Cu(111) the layer's form lasts only if the H that it loses is carried off. On Cu(111) heat removes a better-held molecule of the layer in about 10^-7 s (C₂H₅O* → C₂H₄O + H*, +1.2 eV). What that leaves can differ from the calculated gap. On Cu(111) H₂ removes a better-held molecule of the layer in about 10^-1 s (C₂H₅O* + H₂ → EtOH + H*, +0.2 eV). What that leaves can differ from the calculated gap. On SiO₂ heat removes a better-held molecule of the layer in very roughly 10^-1 s (C₂H₅O* + H* → EtOH, +2.2 eV), but that uses up the acidic H, and so only thins it. What that leaves can differ from the calculated gap. By rev-vdW-DF2 and optB88-vdW, on Cu(111) it doesn't stay. By rev-vdW-DF2, HSE06-D3(BJ) and ωB97M-V, on SiO₂ it reacts too slowly to stay.", "without the inhibitor": "By r²SCAN+rVV10, on Cu(111) the precursor binds by 3.8 eV and stays, and is assumed to be taken up at every collision, which is an upper limit, as any barrier on its way in is left out. On SiO₂ the precursor is taken up by reacting (O–H* + MoCl₅ → O–MoCl₄* + HCl), at about 10^2 s⁻¹. On SiO₂ that reaction may have an easier way than the one that is given, so the rate may be too low. Its calculated uptake is at least tenfold faster on Cu(111) by r²SCAN+rVV10 and rev-vdW-DF2, but within tenfold on the two by optB88-vdW. It's over 1 s⁻¹ on both by all 3 methods."}}, "run_times": {"about": "Measured hours of all the calculations that this pair draws on, most of which other records share. A card is a GPU.", "programs": ["dft", "dft", "PET-MAD-S 1.6.0", "simple-dftd3 1.7"], "r²SCAN+rVV10": {"core_hours": 1699.73}, "rev-vdW-DF2": {"core_hours": 157.67}, "optB88-vdW": {"core_hours": 148.91}, "HSE06-D3(BJ)": {"core_hours": 1.73, "card_hours": 0.27}, "ωB97M-V": {"core_hours": 0.88, "card_hours": 0.2}, "searches, and other runs": {"core_hours": 643.28, "card_hours": 0.29}}}